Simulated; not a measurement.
{"formula": "UNiAs2", "space_group": "P4/nmm", "property": "relaxed structure and formation energy", "method": {"name": "r²SCAN", "program": "dft", "known_error": "On compounds of Pa to Cm in our tests, with or without rVV10, it missed over 50 measured formation enthalpies by 0.07 to 0.08 eV per atom and 147 volumes by 2.2% on average."}, "notes": ["A learned potential took the relaxation's first steps, and DFT finished it. No distortion of lower symmetry was looked for, except any that an order of spins or orbitals brings, so the crystal may be unstable against one.", "The values with spin–orbit coupling rest on a further run, with no atom moved and the spins started along c. All the others leave it out. With Pa to Cm we haven't tested the coupling's effect on the formation energy, which can differ much between functionals.", "The hull is built from a list of measured and predicted phases of these elements, in the same method. Most of those were relaxed by a learned potential and then loosely by DFT, which in a few left the potential's cell as it was.", "In our tests the cohesive energies of 22 transition metals missed by 0.4 eV per atom on average, and a compound carries its elements' errors in proportion.", "In our tests the cohesive energies of Th to Cm missed by up to 1 eV per atom.", "The states at the Fermi level are averaged over about 0.1 eV.", "A label such as As1 counts that element's sites, in the structure's order.", "A partly filled 5f shell has several states in r²SCAN, and a calculation can end in one that is up to 0.1 eV per atom above the lowest, with another gap and another ranking of the magnetic orders. In our tests, r²SCAN's volumes for metals with moments on uranium ran from 4% too small to 7% too large.", "The moments on uranium are the spins alone, without the orbital moment, which opposes the spin and is usually as large or larger. The real moments on uranium, and their order, may be quite different, and in many such metals they vanish.", "Uranium has no stable isotope, so this crystal is radioactive.", "DFT can miss strong correlation in the 5f bands of uranium, so the real states at the Fermi level may be quite different.", "r²SCAN can give a metal moments that are too large, or that the real one lacks, and can choose the wrong order."], "caution": "Some of these results are doubtful; see the notes after them.", "structure": {"origin_choice": 2, "cell": {"a": 3.963, "c": 9.308}, "sites": [["U", "2c", 0.25, 0.25, 0.2538], ["Ni", "2a", 0.75, 0.25, 0], ["As", "2b", 0.75, 0.25, 0.5], ["As", "2c", 0.25, 0.25, 0.8545]], "relaxed_in": "r²SCAN", "before_relaxation": {"source": "a calculated one from the Materials Project", "space_group": "P4/nmm", "origin_choice": 2, "cell": {"a": 4.006, "c": 9.062}, "sites": [["U", "2c", 0.25, 0.25, 0.2504], ["Ni", "2a", 0.75, 0.25, 0], ["As", "2b", 0.75, 0.25, 0.5], ["As", "2c", 0.25, 0.25, 0.8498]]}}, "values": {"formation_energy_eV_per_atom": -0.77, "energy_above_hull_meV_per_atom": 20, "cohesive_energy_eV_per_atom": 4.73, "band_gap_eV": 0.0, "states_at_fermi_level_per_eV_per_atom": 0.58, "unenhanced_sommerfeld_coefficient_mJ_per_K2_per_mol_of_atoms": 1.36, "density_g_per_cm3": 10.14, "volume_Å3_per_atom": 18.28, "magnetic_order": "antiferromagnetic", "kind_of_order_is_decided_in_this_method": true, "net_moment_μB_per_formula_unit": 0.0, "formation_energy_with_spin_orbit_eV_per_atom": -0.775, "band_gap_with_spin_orbit_eV": 0.0, "states_at_fermi_level_with_spin_orbit_per_eV_per_atom": 0.57, "dimensions_of_bonding": 3, "is_polar": false, "nearest_neighbours_Å": {"Ni–As": 2.4, "As–As": 2.8, "U–As": 2.98}, "neighbours": {"U": "8 As (4 at 2.98 and 4 at 3.03 Å) and 4 Ni at 3.08 Å [1 more As at 3.72 Å]", "Ni": "4 As at 2.40 Å, 4 Ni at 2.80 Å and 4 U at 3.08 Å [NiAs₄ tetrahedron]", "As1": "4 As at 2.80 Å and 4 U at 3.03 Å", "As2": "4 Ni at 2.40 Å and 4 U at 2.98 Å"}, "shortest_distances_of_other_pairs_Å": {"U–U": 3.96}, "lowest_mixture_of_other_formulas": [{"formula": "U2NiAs4", "space_group": "P-4m2", "share_of_atoms": 0.583, "formation_energy_eV_per_atom": -0.851, "structure_is_by_analogy": true}, {"formula": "UNi2As2", "space_group": "Pnma", "share_of_atoms": 0.417, "formation_energy_eV_per_atom": -0.703, "structure_is_by_analogy": true}], "energy_above_that_mixture_meV_per_atom": 20}, "measured": ["The measured magnetic order of its U atoms is antiferromagnetic, by neutron diffraction (quoted by Kaczorowski et al., Journal of Physics: Condensed Matter, 1991).", "The measured ordered moment of its U atoms is 1.85 μB (quoted by Werwiński and Szajek, arXiv:2503.14166, 2025). In U the orbital moment opposes the spin and is often the larger, so the measured moment can't be compared with a calculated spin, and any nearness of the two is chance.", "The measured direction of the moments of its U atoms is along c, at 7.5 K, by neutron diffraction (quoted by Werwiński et al., “The electronic and magnetic properties of UNiAs₂ and UPdAs₂ antiferromagnets”).", "A real order can be non-collinear, or repeat over a longer distance than any of the few arrangements that are calculated.", "An ordered moment that is measured by neutrons includes the orbital part, and in an antiferromagnet is lowered by zero-point fluctuations of the spins, while a calculated one is the spin within a sphere."], "notes_on_the_results": {"notes": ["The formation energy is relative to α-U, ferromagnetic fcc Ni and black As (not its usual form).", "Another structure of this formula, one built by analogy with a form of UNiP₂, in space group Pmm2, lies 21 meV per atom above the crystal.", "The relaxed crystal is itself among the listed phases, one from the Materials Project, and the Materials Project or the COD lists a sample in its space group.", "A distortion to a lower symmetry strains the crystal by up to 0.5%, which is averaged out in the structure that is given."]}, "run_times": {"relaxation_and_ground_state": ["r²SCAN single point, 9 runs: from 26 s (8 atoms, 256 k-points, light settings) to 1.9 min (8 atoms, 588 k-points, spin-polarised) on 4 vCPUs (AMD EPYC), summing to 11 min.", "r²SCAN single point, 11 runs (spin-polarised): from 25 s (16 atoms, 128 k-points, light settings) to 14 min (32 atoms, 384 k-points) on 16 vCPUs (AMD EPYC), summing to 33 min.", "r²SCAN single point, 2 runs (32 atoms, spin-polarised): 11 min (64 k-points, light settings) and 2.8 h (384 k-points) on 32 vCPUs (AMD EPYC).", "r²SCAN relaxation, 8 runs (spin-polarised): from 87 s (8 atoms, 256 k-points, 6 steps) to 24 min (32 atoms, 72 k-points, 8 steps) on 16 vCPUs (AMD EPYC), summing to 75 min.", "r²SCAN relaxation (32 atoms, 72 k-points, spin-polarised, 14 steps): 4.2 h on 32 vCPUs (AMD EPYC).", "r²SCAN relaxation, with its SCF unconverged (32 atoms, 72 k-points, spin-polarised): 6.4 min on 16 vCPUs (AMD EPYC).", "r²SCAN single point, with its SCF unconverged (32 atoms, 384 k-points, spin-polarised): 1.9 h on 32 vCPUs (AMD EPYC).", "r²SCAN single point, out of memory (32 atoms, 384 k-points, spin-polarised): 6 s on 32 vCPUs (AMD EPYC).", "r²SCAN single point with band energies (8 atoms, 600 k-points, bands at 271 k-points, spin-polarised): 2.0 min on 16 vCPUs (AMD EPYC).", "r²SCAN single point with density of states (8 atoms, 128 k-points, 1,024-point k-mesh for the density of states, spin-polarised): 39 s on 16 vCPUs (AMD EPYC).", "r²SCAN+SOC single point with density of states (8 atoms, 128 k-points, 1,024-point k-mesh for the density of states): 3.5 min on 16 vCPUs (AMD EPYC).", "Together these used 323 vCPU-hours."]}}